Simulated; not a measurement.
{"formula": "Ca3Al2Sb4", "space_group": "Pnnm", "property": "Bader charges", "method": {"name": "r²SCAN+rVV10, with Bader's analysis of the density", "program": "our DFT code", "known_error": "In our tests on over 100 crystals, our DFT code's and VASP's mean charges of an element differed by 0.01 e in the median, and by about 0.3 e at most, in perchlorates, where our DFT code's match a calculation with all the electrons."}, "notes": ["A Bader charge is not an oxidation state: in a salt it's usually smaller, and in an alloy it also counts how the atoms share the space.", "Our own script averages the atoms' charges, and gives any maximum of the density on a bond between two like atoms of a non-metal or metalloid to those atoms.", "The values leave out spin–orbit coupling.", "The remaining notes are on the crystal's structure and ground state.", "The ground state's two gaps alone don't show whether spin–orbit coupling has inverted the bands.", "With spin–orbit coupling a gap in r²SCAN+rVV10 is usually too narrow, unless the bands are inverted, so it needn't be nearer the real one than the gap without."], "caution": "The crystal's structure or ground state is in some doubt; see the notes after the results.", "structure": {"cell": {"a": 6.927, "b": 16.822, "c": 4.467}, "sites": [["Ca", "2a", 0, 0, 0], ["Ca", "4g", 0.2746, 0.1964, 0], ["Al", "4g", 0.1366, 0.4138, 0], ["Sb", "4g", 0.2385, 0.833, 0], ["Sb", "4g", 0.2437, 0.5679, 0]], "relaxed_in": "r²SCAN+rVV10", "starting_structure": "a calculated one from the Alexandria database"}, "values": {"mean_charges_e": {"Ca": 1.42, "Al": 1.69, "Sb": -1.91}, "mean_basin_volumes_Å3": {"Ca": 15.1, "Al": 10.8, "Sb": 48.3}}, "ground_state": {"method": "r²SCAN+rVV10", "program": "our DFT code", "energy_above_hull_meV_per_atom": 4, "magnetic_order": "none"}, "notes_on_the_results": {"notes": ["The remaining notes are on the crystal's structure and ground state.", "Learned potentials relaxed some other structures of this formula and put them higher, and DFT didn't calculate them, so one may still be lower.", "In r²SCAN+rVV10, a gap as narrow as this crystal's is often half the real one, or less."]}, "run_times": {"this_property": ["Our DFT code, r²SCAN+rVV10 single point with Bader charges (18 atoms, 84 k-points): 18 s on 16 vCPUs (AMD EPYC)."]}}